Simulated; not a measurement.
{"formula": "Mg3CrRh4", "space_group": "P4/mmm", "property": "Bader charges", "method": {"name": "r²SCAN, with Bader's analysis of the density", "program": "our DFT code", "known_error": "In our tests on over 100 crystals, our DFT code's and VASP's mean charges of an element differed by 0.01 e in the median, and by about 0.3 e at most, in perchlorates, where our DFT code's match a calculation with all the electrons."}, "notes": ["Sites are numbered by element in the order of the structure's list, and are given only where an element's atoms differ by 0.05 e or more.", "A Bader charge is not an oxidation state: in a salt it's usually smaller, and in an alloy it also counts how the atoms share the space.", "Our own script averages the atoms' charges, and gives any maximum of the density on a bond between two like atoms of a non-metal or metalloid to those atoms.", "Electrons between the atoms, as in an electride, count as an atom's unless the density has a maximum there.", "The remaining notes are on the crystal's structure and ground state.", "r²SCAN puts the magnetic metals Cr, Fe and Co too low in energy beside many of their compounds, so one that has been made can seem unstable, most of all where that element is among its competing phases.", "r²SCAN can give a metal moments that are too large, or that the real one lacks, and can choose the wrong order."], "values": {"mean_charges_e": {"Mg": 1.58, "Cr": 0.95, "Rh": -1.43}, "charges_of_unlike_sites_e": {"Rh1": -1.64, "Rh2": -1.21}, "mean_basin_volumes_Å3": {"Mg": 5.1, "Cr": 10.2, "Rh": 22.5}}, "structure": {"cell": {"a": 3.058, "c": 12.35}, "sites": [["Mg", "1a", 0, 0, 0], ["Mg", "2g", 0, 0, 0.2498], ["Cr", "1b", 0, 0, 0.5], ["Rh", "2h", 0.5, 0.5, 0.1264], ["Rh", "2h", 0.5, 0.5, 0.3836]], "relaxed_in": "r²SCAN", "starting_structure": "a calculated one from the Alexandria database"}, "ground_state": {"method": "r²SCAN", "program": "our DFT code", "energy_above_hull_meV_per_atom": 19, "magnetic_order": "antiferromagnetic"}, "notes_on_the_results": {"notes": ["The remaining notes are on the crystal's structure and ground state.", "The crystal lies 19 meV per atom above another structure of this formula, one from our own calculations in space group P4/mmm too but with its atoms arranged differently."]}, "run_times": {"this_property": ["Our DFT code, r²SCAN single point with Bader charges (16 atoms, 390 k-points, spin-polarised): 73 s on 16 vCPUs (AMD EPYC)."]}}